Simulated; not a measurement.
{"formula": "LiHI3", "space_group": "P-1", "property": "effective masses", "method": {"name": "r²SCAN+rVV10 without spin–orbit coupling or phonons, as the bare bands' conductivity masses, averaged over each edge's carriers at 300 K", "program": "The DFT code and BoltzTraP2 26.3.1"}, "notes": ["A carrier's mass is the harmonic mean over directions.", "The distance to the next band is the least at one k-point, among the states within 0.1 eV of the edge.", "A density-of-states mass gives the effective density of states at 300 K, and can lie under the conductivity mass where a band isn't parabolic.", "Spin–orbit coupling on its heavy atoms can change the masses markedly.", "Coordinates of k are in the reciprocal axes of the conventional cell.", "The remaining notes are on the crystal's structure and ground state.", "The gap of a halide in r²SCAN+rVV10 is typically 25 to 35% too narrow, by our tests.", "With spin–orbit coupling a gap in r²SCAN+rVV10 is usually too narrow, so it needn't be nearer the real one than the gap without."], "caution": "Some of these results are doubtful; see the notes after them.", "values": {"electron_mass_mₑ": 3.9, "electron_masses_by_direction_mₑ": {"at 3° from [110]": 2.1, "at 12° from [1−10]": 4.0, "at 3° from the normal to the ab plane": 36}, "electron_mass_within_layers_mₑ": 2.7, "electron_density_of_states_mass_mₑ": 3.5, "effective_density_of_conduction_states_at_300_K_per_cm3": 1.6e+20, "conduction_bottom_at": "zone-boundary point k = (0.5, 0, 0.5)", "distance_to_the_next_conduction_band_eV": 2.06, "hole_mass_mₑ": 1.4, "hole_masses_by_direction_mₑ": {"at 12° from b": 0.87, "at 12° from a": 1.3, "at 9° from the normal to the ab plane": 5.3}, "hole_mass_within_layers_mₑ": 1.1, "hole_density_of_states_mass_mₑ": 4.2, "effective_density_of_valence_states_at_300_K_per_cm3": 2.1e+20, "valence_top_at": "Γ", "distance_to_the_next_valence_band_eV": 0.01}, "structure": {"cell": {"a": 4.405, "b": 5.608, "c": 12.575, "alpha": 96.59, "beta": 83.86, "gamma": 89.87}, "sites": [["Li", "2i", 0.2742, 0.2404, 0.4571], ["H", "2i", 0.2363, 0.6147, 0.8282], ["I", "2i", 0.1386, 0.8487, 0.7679], ["I", "2i", 0.2702, 0.725, 0.4043], ["I", "2i", 0.5963, 0.692, 0.0662]], "relaxed_in": "r²SCAN+rVV10", "starting_structure": "a calculated one from the Alexandria database"}, "ground_state": {"method": "r²SCAN+rVV10", "program": "dft", "energy_above_hull_meV_per_atom": 26, "magnetic_order": "none"}, "notes_on_the_results": {"notes": ["HSE06 puts the valence top at zone-boundary point k = (0, 0, 0.5), so the holes' masses may differ from these.", "With spin–orbit coupling the valence top is at the zone-boundary point k = (0.5, −0.5, 0.5), so the holes' masses may differ from these.", "The remaining notes are on the crystal's structure and ground state.", "The crystal's relaxation moved far from the starting structure."], "on_the_method": {"known_error": "We have no test on bands as narrow as its electrons', whose masses depend strongly on the functional, and whose real carriers often hop as small polarons, while in our tests the holes' masses of nine semiconductors were 13% off HSE06's."}}, "run_times": {"this_property": ["r²SCAN+rVV10 single point with band energies, 5 runs (10 atoms, 32 k-points): from 10 s (bands at 320 k-points) to 22 s (bands at 267 k-points) on 16 vCPUs, summing to 82 s.", "BoltzTraP2, band interpolation and Boltzmann transport (10 atoms, 5 bands, 630 irreducible k-points): 11 s on 4 vCPUs (AMD EPYC).", "Together these used 23 vCPU-minutes."]}}